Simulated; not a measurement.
{"formula": "CsTlSnCl6", "space_group": "P312", "property": "effective masses", "method": {"name": "r²SCAN+rVV10 without spin–orbit coupling or phonons, as the bare bands' conductivity masses, averaged over each edge's carriers at 300 K", "program": "The DFT code and BoltzTraP2 26.3.1", "known_error": "We have no test on bands as narrow as its holes', whose masses depend strongly on the functional, and whose real carriers often hop as small polarons, while in our tests the electrons' masses of 12 semiconductors were 8% off HSE06's."}, "notes": ["A carrier's mass is the harmonic mean over directions.", "The distance to the next band is the least at one k-point, among the states within 0.1 eV of the edge.", "A density-of-states mass gives the effective density of states at 300 K, and can lie under the conductivity mass where a band isn't parabolic.", "Spin–orbit coupling on its heavy atoms can change the masses markedly.", "Coordinates of k are in the reciprocal axes of the conventional cell.", "The remaining notes are on the crystal's structure and ground state.", "Without spin–orbit coupling, the gap in r²SCAN+rVV10 of a halide of Tl or Pb is typically about 10% too narrow."], "values": {"electron_mass_mₑ": 2.6, "electron_masses_by_direction_mₑ": {"in the ab plane": 3.0, "along c": 2.0}, "electron_density_of_states_mass_mₑ": 2.1, "effective_density_of_conduction_states_at_300_K_per_cm3": 7.9e+19, "conduction_bottom_at": "Γ", "distance_to_the_next_conduction_band_eV": 1.97, "hole_mass_mₑ": 7.4, "hole_masses_by_direction_mₑ": {"in the ab plane": 6.4, "along c": 11}, "hole_density_of_states_mass_mₑ": 7.2, "effective_density_of_valence_states_at_300_K_per_cm3": 4.9e+20, "valence_top_at": "near k = (0.33, 0.33, 0.25)", "distance_to_the_next_valence_band_eV": 0.52}, "structure": {"cell": {"a": 7.659, "c": 6.476}, "sites": [["Cs", "1a", 0, 0, 0], ["Tl", "1d", "1/3", "2/3", 0.5], ["Sn", "1f", "2/3", "1/3", 0.5], ["Cl", "6l", 0.4095, 0.0691, 0.7195]], "relaxed_in": "r²SCAN+rVV10", "starting_structure": "a calculated one from the Alexandria database"}, "ground_state": {"method": "r²SCAN+rVV10", "program": "dft", "energy_above_hull_meV_per_atom": 117, "magnetic_order": "none"}, "run_times": {"this_property": ["r²SCAN+rVV10 single point with band energies, 3 runs (9 atoms, 36 k-points): from 11 s (bands at 3 k-points) to 35 s (bands at 33 k-points) on 4 vCPUs (Intel Xeon), summing to 62 s.", "r²SCAN+rVV10 single point with band energies, 3 runs (9 atoms, 36 k-points): from 7 s (bands at 130 k-points) to 30 s (bands at 320 k-points) on 16 vCPUs, summing to 58 s.", "BoltzTraP2, band interpolation and Boltzmann transport (9 atoms, 2 bands, 126 irreducible k-points): 2 s on 4 vCPUs (AMD EPYC).", "Together these used 20 vCPU-minutes."]}}